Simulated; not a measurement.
{"formula": "ZnSn2As3", "space_group": "Cc", "property": "electric field gradients and quadrupole couplings", "method": {"name": "r²SCAN+rVV10", "program": "dft", "known_error": "In our tests on 74 crystals, 83 quadrupole couplings of various elements lay typically 10% from the measured ones, and within 25% four times in five, though small ones can be far off."}, "notes": ["The gradients are for atoms at rest. Vzz is the tensor's principal value of largest size. A coupling is the size of eQVzz/h, for the isotope's tabulated quadrupole moment Q (Stone, IAEA, INDC(NDS)-0833, 2021). A site's number counts its element's sites in the structure's order.", "Spin–orbit coupling is left out, which can move the gradients at and beside Sn. In our tests it moved some heavy elements' by next to nothing, and Bi's in Bi₂Se₃ by over half."], "caution": "Some of these results are doubtful; see the notes after them.", "structure": {"cell": {"a": 7.171, "b": 12.522, "c": 7.715, "beta": 111.56}, "sites": [["Zn", "4a", 0, 0.0826, 0], ["Sn", "4a", 0.0064, 0.239, 0.5041], ["Sn", "4a", 0.0154, 0.4182, 0.9906], ["As", "4a", 0.3732, 0.0856, 0.1148], ["As", "4a", 0.4024, 0.2553, 0.6309], ["As", "4a", 0.4078, 0.4317, 0.1578]], "relaxed_in": "r²SCAN+rVV10", "starting_structure": "a calculated one from the Alexandria database"}, "values": {"sites": {"Zn": {"Vzz_1e21_V_per_m2": 1.35, "asymmetry": 0.99, "isotope": "67Zn", "quadrupole_coupling_size_MHz": 3.99, "highest_NQR_line_MHz": 1.06}, "Sn1": {"Vzz_1e21_V_per_m2": 2.94, "asymmetry": 0.98}, "Sn2": {"Vzz_1e21_V_per_m2": -5.73, "asymmetry": 0.74}, "As1": {"Vzz_1e21_V_per_m2": -13.4, "asymmetry": 0.28, "Vzz_axis": "towards a neighbouring Zn", "isotope": "75As", "quadrupole_coupling_size_MHz": 100, "highest_NQR_line_MHz": 50.9}, "As2": {"Vzz_1e21_V_per_m2": -13.4, "asymmetry": 0.61, "Vzz_axis": "towards a neighbouring Zn", "isotope": "75As", "quadrupole_coupling_size_MHz": 101, "highest_NQR_line_MHz": 53.3}, "As3": {"Vzz_1e21_V_per_m2": -13.5, "asymmetry": 0.27, "Vzz_axis": "at 19° to its shortest bond (to Zn)", "isotope": "75As", "quadrupole_coupling_size_MHz": 101, "highest_NQR_line_MHz": 51.2}}}, "ground_state": {"method": "r²SCAN+rVV10", "program": "dft", "energy_above_hull_meV_per_atom": 111, "magnetic_order": "none"}, "notes_on_the_results": {"notes": ["By Löwdin's projections, As1's p orbital along the axis of Vzz holds 1.46 electrons, and the two across it 1.15 each on average; As2's p orbital along the axis of Vzz holds 1.46 electrons, and the two across it 1.16 each on average; As3's p orbital along the axis of Vzz holds 1.56 electrons, and the two across it 1.21 each on average. These counts move charge from anions to cations, so they compare only between sites with like neighbours, and to about 0.03 electron. In our tests such counts followed large changes of a gradient, but not always those of about 10%.", "At Zn, Sn1 and Sn2, a coarser mesh of k-points may change the gradient by up to a quarter, or by 0.04 × 10²¹ V/m² where it is small.", "Where the asymmetry is near 1, Vzz's sign and axis say little."]}, "run_times": {"this_property": ["r²SCAN+rVV10 single point with electric field gradients, 2 runs (12 atoms): 30 s (294 k-points) and 64 s (648 k-points) on 16 vCPUs (AMD EPYC).", "r²SCAN+rVV10 single point (12 atoms, 294 k-points): 39 s on 16 vCPUs (AMD EPYC).", "Together these used 35 vCPU-minutes."]}}